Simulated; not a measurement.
{"formula": "LaNb2N4", "space_group": "Cmcm", "property": "relaxed structure and formation energy", "method": {"name": "r²SCAN", "program": "dft", "known_error": "On compounds other than oxides and halides in our tests, it missed measured formation enthalpies by 0.06 eV per atom and volumes by 1.6% on average. Its competing phases and elements may have used any of our builds. Put on one zero, their energies agreed within 0.13 meV per atom in nine of ten, but about one magnetic run in fifty ended in another state."}, "notes": ["A learned potential took the relaxation's first steps, and DFT finished it. No distortion of lower symmetry was looked for, except any that an order of spins or orbitals brings, so the crystal may be unstable against one.", "The hull is built from a list of measured and predicted phases of these elements, in the same method. Most of those were relaxed by a learned potential and then loosely by DFT, which in a few left the potential's cell as it was.", "In our tests the cohesive energies of 22 transition metals missed by 0.4 eV per atom on average, and a compound carries its elements' errors in proportion.", "The states at the Fermi level are averaged over about 0.1 eV.", "A label such as N1 counts that element's sites, in the structure's order.", "The formation energy is relative to double hcp La, bcc Nb and N₂ molecules.", "Our list of phases has no other structure of this formula, so none was compared."], "values": {"formation_energy_eV_per_atom": -1.371, "energy_above_hull_meV_per_atom": 0, "cohesive_energy_eV_per_atom": 6.51, "band_gap_eV": 0.0, "states_at_fermi_level_per_eV_per_atom": 0.19, "unenhanced_sommerfeld_coefficient_mJ_per_K2_per_mol_of_atoms": 0.46, "density_g_per_cm3": 7.23, "volume_Å3_per_atom": 12.49, "magnetic_order": "none", "dimensions_of_bonding": 3, "is_polar": false, "nearest_neighbours_Å": {"Nb–N": 2.05, "La–N": 2.52}, "neighbours": {"La": "9 N (6 at 2.52 to 2.53 and 3 at 2.89 to 3.22 Å), 2 La at 3.20 Å and 10 Nb (2 at 3.29, 4 at 3.58 and 4 at 3.68 Å)", "Nb": "6 N at 2.05 to 2.20 Å, 5 Nb (1 at 3.00, 2 at 3.20 and 2 at 3.25 Å) and 5 La (1 at 3.29, 2 at 3.58 and 2 at 3.68 Å) [NbN₆ octahedron, angles 81 to 97°]", "N1": "4 Nb at 2.20 Å and 2 La at 2.89 Å", "N2": "2 Nb at 2.05 Å (147° apart) and 2 La at 2.52 Å", "N3": "3 Nb (1 at 2.10 and 2 at 2.17 Å) and 2 La at 2.53 Å"}, "lowest_mixture_of_other_formulas": [{"formula": "La3Nb2N6", "space_group": "I4/mmm", "share_of_atoms": 0.524, "formation_energy_eV_per_atom": -1.561, "structure_is_from": "the Materials Project"}, {"formula": "Nb3N5", "space_group": "Cmcm", "share_of_atoms": 0.327, "formation_energy_eV_per_atom": -1.075, "structure_is_from": "the Materials Project"}, {"formula": "Nb5N6", "space_group": "P6_3/mcm", "share_of_atoms": 0.15, "formation_energy_eV_per_atom": -1.285, "structure_is_from": "the Materials Project"}], "energy_above_that_mixture_meV_per_atom": -11}, "structure": {"cell": {"a": 3.204, "b": 10.344, "c": 10.552}, "sites": [["La", "4c", 0, 0.1148, 0.25], ["Nb", "8f", 0, 0.3702, 0.064], ["N", "4a", 0, 0, 0], ["N", "4c", 0, 0.4262, 0.25], ["N", "8f", 0, 0.2653, 0.6059]], "relaxed_in": "r²SCAN", "before_relaxation": {"source": "a calculated one from the Open Quantum Materials Database", "space_group": "Cmcm", "cell": {"a": 3.207, "b": 10.38, "c": 10.563}, "sites": [["La", "4c", 0, 0.1148, 0.25], ["Nb", "8f", 0, 0.3704, 0.0639], ["N", "4a", 0, 0, 0], ["N", "4c", 0, 0.4281, 0.25], ["N", "8f", 0, 0.2657, 0.6084]]}}, "notes_on_the_results": {"notes": ["Through its 9 N, La shares faces with 2 La and 2 Nb, edges with 8 Nb, and corners with 6 La and 4 Nb. Through its 6 N, Nb shares a face with 1 La, edges with 4 La and 5 Nb, and corners with 2 La and 3 Nb (Nb–N–Nb 147 to 180°).", "No lower state came from starting with parallel spins."]}, "run_times": {"relaxation_and_ground_state": ["The learned potential PET-MAD, first guess at the structure, which DFT may not use (14 atoms): 12 s on 4 vCPUs (AMD EPYC).", "r²SCAN single point, 4 runs (14 atoms): from 15 s (192 k-points, light settings) to 25 s (192 k-points, spin-polarised, light settings) on 4 vCPUs (AMD EPYC), summing to 85 s.", "r²SCAN single point (14 atoms, 576 k-points): 10 s on 16 vCPUs (AMD EPYC).", "r²SCAN relaxation (14 atoms, 240 k-points, 6 steps): 10 s on 16 vCPUs (AMD EPYC).", "r²SCAN single point with band energies (14 atoms, 288 k-points, bands at 240 k-points): 17 s on 16 vCPUs (AMD EPYC).", "Together these used 16 vCPU-minutes."]}}